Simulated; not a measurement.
{"formula": "Ba2As", "space_group": "Fm-3m", "property": "Bader charges", "method": {"name": "r²SCAN+rVV10, with Bader's analysis of the density", "program": "our DFT code", "known_error": "In our tests on over 100 crystals, our DFT code's and VASP's mean charges of an element differed by 0.01 e in the median, and by about 0.3 e at most, in perchlorates, where our DFT code's match a calculation with all the electrons."}, "notes": ["A Bader charge is not an oxidation state: in a salt it's usually smaller, and in an alloy it also counts how the atoms share the space.", "Our own script averages the atoms' charges, and gives any maximum of the density on a bond between two like atoms of a non-metal or metalloid to those atoms."], "caution": "Some of these results are doubtful; see the notes after them.", "values": {"mean_charges_e": null}, "structure": {"cell": {"a": 7.798}, "sites": [["Ba", "8c", 0.25, 0.25, 0.25], ["As", "4a", 0, 0, 0]], "relaxed_in": "r²SCAN+rVV10", "starting_structure": "a calculated one from the Alexandria database"}, "ground_state": {"method": "r²SCAN+rVV10", "program": "our DFT code", "energy_above_hull_meV_per_atom": 27, "magnetic_order": "ferromagnetic", "kind_of_order_is_decided_in_this_method": false}, "notes_on_the_results": {"notes": ["A run for this analysis departs from the ground state's: a moment differs by 0.50 μB. So one of the two isn't converged, or they are in different states. For that reason its figures, which follow, don't count as the crystal's values.", "Bader charges, in e, as each element's mean: Ba +1.09 and As −2.18.", "The atoms' regions have mean volumes, in Å³, of: Ba 33.8 and As 50.8.", "The remaining notes are on the crystal's structure and ground state.", "The magnetic order is undecided, since the lowest states are too close to rank with confidence. DFT often gives a metal weak moments that the real one lacks, so this one's may not be real."]}, "run_times": {"this_property": ["Our DFT code, r²SCAN+rVV10 single point with Bader charges, 2 runs (3 atoms, 12×12×12 k-mesh, spin-polarised): 62 s to 1.9 min each on 4 vCPUs (Intel Xeon)."]}}